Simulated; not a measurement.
{"formula": "Ca2EuSbBr3", "space_group": "P4/mmm", "property": "band gap", "method": {"name": "HSE06, without phonons or spin–orbit coupling", "program": "our DFT code", "known_error": "In our tests on three rock-salt chalcogenides of divalent europium, HSE06's gap was 1 to 1.5 eV narrower than the measured one, and we have no test on its other compounds."}, "notes": ["Whether the gap is direct is judged in the zone of the magnetic cell, which is twice as large as the crystal's primitive cell and folds its bands.", "With divalent europium this gap depends on the code: VASP's is usually about 0.3 eV narrower than our DFT code's.", "HSE06 with spin–orbit coupling isn't set up here for magnets.", "Spin–orbit coupling, which is left out, may change this gap.", "The remaining notes are on the crystal's structure and ground state.", "r²SCAN can make the volume of a compound of divalent Eu 5% too small.", "r²SCAN puts europium's filled 4f states too high, so the real gap may be much wider than r²SCAN's.", "The ground state's two gaps alone don't show whether spin–orbit coupling has inverted the bands.", "r²SCAN+rVV10 can choose the wrong magnetic order, or give one to a crystal that really has none."], "structure": {"cell": {"a": 6.101, "c": 6.229}, "sites": [["Ca", "2e", 0, 0.5, 0.5], ["Eu", "1a", 0, 0, 0], ["Sb", "1b", 0, 0, 0.5], ["Br", "1d", 0.5, 0.5, 0.5], ["Br", "2f", 0, 0.5, 0]], "relaxed_in": "r²SCAN+rVV10", "starting_structure": "a calculated one from the Open Quantum Materials Database"}, "values": {"band_gap_eV": 1.63, "gap_type": "direct", "least_direct_gap_eV": 1.63, "band_gap_with_spin_orbit_eV": null}, "ground_state": {"method": "r²SCAN+rVV10", "program": "our DFT code", "energy_above_hull_meV_per_atom": 21, "band_gap_eV": 0.41, "band_gap_with_spin_orbit_eV": 0.17, "magnetic_order": "antiferromagnetic"}, "run_times": {"this_property": ["Our DFT code, HSE06 single point with band energies (14 atoms, 16 k-points, bands at 3 k-points, spin-polarised): 40 s on 16 vCPUs (Intel Xeon)."]}}